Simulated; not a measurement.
{"formula": "Rb2CaH4", "space_group": "I4/mmm", "property": "lattice thermal conductivity", "of": {"temperature_K": 300}, "method": {"name": "the phonons' Boltzmann equation with three-phonon, four-phonon and isotope scattering, and wave-like tunnelling between branches, on forces from r²SCAN", "program": "The DFT code, phono3py 4.13 and FourPhonon 1.3, with our own scripts for the force constants", "known_error": "In our tests near 300 K, some in PBEsol, crystals that were too anharmonic for this method or had imaginary modes came out at 0.3 to 4 times the measured value."}, "notes": ["Wavevectors q are in the reciprocal axes of the conventional cell.", "The remaining notes are on the crystal's structure and ground state.", "The gap in r²SCAN is typically 20 to 30% too narrow, by our tests."], "caution": "Some of these results are doubtful; see the notes after them.", "values": {"conductivity_W_per_m_K": null}, "structure": {"cell": {"a": 4.481, "c": 14.778}, "sites": [["Rb", "4e", 0, 0, 0.3524], ["Ca", "2a", 0, 0, 0], ["H", "4c", 0, 0.5, 0], ["H", "4e", 0, 0, 0.1558]], "relaxed_in": "r²SCAN", "starting_structure": "a measured one, of the deuterated compound, from the Crystallography Open Database"}, "ground_state": {"method": "r²SCAN", "program": "dft", "energy_above_hull_meV_per_atom": 4, "magnetic_order": "none"}, "notes_on_the_results": {"notes": ["The conductivity isn't settled, since at 300 K the calculated widths of its phonons are on average 8.3% of their frequencies, and we trust this perturbation theory only up to 8%. The fitted force constants give no imaginary phonon.", "The solution itself came to 2.93 W/(m K), as a mean over directions. That and the figures below may be far off, and count as no values. In our tests, crystals that were too anharmonic mostly came out at 0.4 to 0.9 times their measured conductivities, but CuI at 4 times. The force constants were fitted to the forces in 98 randomly displaced supercells, with Born charges found by perturbation theory with r²SCAN.", "By direction, the solution came to 3.39 W/(m K) in the plane of a and b, and 2.00 along c.", "The heat capacity is 1.36 MJ/(m³ K). In displacements as large as classical thermal motion's, the cubic forces are 22% of the harmonic ones. The strongest bonds set that figure, which says little of a loosely held atom. Over all the modes, most of which carry little heat, the phonons' widths are on average 8.3% of their frequencies. Four-phonon collisions make 18% of the scattering of those that carry the heat.", "Half of the heat is carried by phonons below 42 cm⁻¹, and nine tenths below 179, in a spectrum that reaches 1323 and whose widest gap runs from 1010 to 1159. Half is carried by free paths of over 28 nm, in modes that hold 1.6% of the heat capacity. Half is carried by phonons that are faster than 2.2 km/s, and half by those that live longer than 14 ps. These medians follow whichever modes still carry the heat, so more scattering can raise them.", "By frequency, in steps of 50 cm⁻¹ from zero, the shares of the heat are 60, 10, 6, 17, 0, 0, 1 and 1%, with 5% above 400. By branch, counted from the lowest at each wavevector, the first 6 carry 25, 19, 21, 1, 3 and 1%, and the other 15 together 30%.", "These are the 8 modes with the largest shares of the heat on this mesh of 1,690 wavevectors, each with its number of equivalent wavevectors, its frequency, speed and lifetime, and their joint share: branch 3 at q = (1/13, 0, 1/5), ×8, 27 cm⁻¹, 3.6 km/s, 52 ps, 5.3%; branch 3 at q = (1/13, 0, 0), ×4, 23 cm⁻¹, 3.8 km/s, 50 ps, 3.7%; branch 1 at q = (1/13, 0, 0), ×4, 12 cm⁻¹, 2.1 km/s, 110 ps, 2.6%; branch 1 at q = (0, 0, 1/5), ×2, 9 cm⁻¹, 2.0 km/s, 300 ps, 2.2%; branch 2 at q = (0, 0, 1/5), ×2, 9 cm⁻¹, 2.0 km/s, 300 ps, 2.2%; branch 3 at q = (1/13, 1/13, 1/5), ×8, 34 cm⁻¹, 3.4 km/s, 23 ps, 1.8%; branch 2 at q = (1/13, 1/13, 1/5), ×8, 23 cm⁻¹, 2.3 km/s, 39 ps, 1.4%; branch 3 at q = (1/13, 0, 2/5), ×8, 38 cm⁻¹, 3.2 km/s, 21 ps, 1.3%. The modes nearest Γ also stand for the longer waves that the mesh misses, so their shares, and those of the lowest frequencies, depend on the mesh. The four-phonon rates are sampled at random, so the lifetime and share of a mode that is scattered mostly that way can be far off.", "It would be 25% higher without four-phonon scattering, 1% higher with one isotope of each element, and 3% lower by relaxation times, which treat every collision as resisting the flow. Tunnelling between modes gives 7% of it, or 0.22 W/(m K), which is left out of the shares of the heat above. Our own correction for the longest sound waves, which phono3py's mesh samples poorly, gives 9% of the conductivity. In grains of 100 nm, whose walls scatter every phonon, it is 2.09 W/(m K), or 71% as much. That includes 0.22 W/(m K) of tunnelling, which was calculated again with the walls' scattering added to the modes' widths. Of the heat in those grains, tunnelling aside, half is carried below 54 cm⁻¹ and nine tenths below 193, and the lowest three branches carry 53%. With tunnelling, the conductivity within such a grain is 2.55 W/(m K) along a, 2.55 along b and 1.17 along c. Tunnelling isn't calculated again for the mean values without four-phonon scattering and with one isotope of each element, but is held at 0.22 W/(m K).", "By the fitted force constants, the lowest optical mode at Γ is 59 cm⁻¹, moving the atoms mostly perpendicular to c, with 100% of its kinetic energy on Rb; and the lowest mode of the waves that double the cell, at the zone-boundary point q = (0, 0, 1), is 34 cm⁻¹, moving the atoms mostly perpendicular to c, with 81% of its kinetic energy on Rb and 18% on Ca. Under 40 cm⁻¹ the fit can be off by tens of cm⁻¹, and can hide a weak instability. A mode can be low because its atoms are heavy, so these shares needn't show which atom is held most loosely.", "At 300 K its phonons are strongly damped. Heat then also shifts their frequencies, which is left out, and can change the value by a third or more. Hydrogen's zero-point motion is large, and its effect on the force constants is left out. In our test, r²SCAN gave LiH 1.5 times its measured conductivity, and NaH 3 times a pressed pellet's.", "A separate calculation of its harmonic spectrum, by frozen waves, found no imaginary mode at its own wavevectors."]}, "run_times": {"this_property": ["Drawing of randomly displaced supercells: 1 s on 4 vCPUs (AMD EPYC).", "r²SCAN single point, 90 runs: from 7 s (21 atoms, 12 k-points) to 17 s (35 atoms, 8 k-points) on 4 vCPUs (AMD EPYC), summing to 18 min.", "r²SCAN single point, 12 runs: from 5 s (21 atoms, 36 k-points) to 11 s (35 atoms, 3×3×3 k-mesh) on 16 vCPUs (AMD EPYC), summing to 85 s.", "r²SCAN DFPT permittivity and Born charges with their ground state (7 atoms, 75 k-points, further k-points of its own for the field's response): 11 s on 4 vCPUs (AMD EPYC).", "phono3py and FourPhonon, phonon Boltzmann transport with three-phonon scattering and randomly sampled four-phonon processes, after a fit of force constants to given forces (7 atoms, 1,690 three-phonon q-points): 10 min on 16 vCPUs (Intel Xeon).", "Together these used 4.2 vCPU-hours."]}}